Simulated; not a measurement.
{"formula": "Ba2Pd3In", "space_group": "R-3m", "property": "plasma frequency and Fermi velocity", "method": {"name": "r²SCAN", "program": "The DFT code and BoltzTraP2 26.3.1", "known_error": "In our tests on 28 metals, its plasma frequencies missed the measured ones by 13% in the median and were mostly too high, most of all in the magnets Fe and FeSn, at 1.7 and 2.6 times the measured."}, "notes": ["BoltzTraP2 interpolated the bands from 189 irreducible k-points. The sums over the Fermi surface are at 300 K, without spin–orbit coupling. The plasma frequency is Drude's, unscreened. All electrons are taken to have one mean free path λ, which isn't calculated. Correlations that make electrons heavier are left out."], "structure": {"cell": {"a": 6.078, "c": 13.321}, "sites": [["Ba", "6c", 0, 0, 0.3718], ["Pd", "9d", 0.5, 0, 0.5], ["In", "3a", 0, 0, 0]], "relaxed_in": "r²SCAN", "starting_structure": "a calculated one from the Alexandria database"}, "values": {"plasma_frequency_eV": 3.37, "rms_fermi_velocity_1e5_m_per_s": 4.02, "resistivity_times_mean_free_path_1e-16_ohm_m2": 18.8, "lowest_plasma_frequency_eV": 3.29, "highest_plasma_frequency_eV": 3.53, "resistivity_times_mean_free_path_along_best_axis_1e-16_ohm_m2": 14.6, "resistivity_times_mean_free_path_along_worst_axis_1e-16_ohm_m2": 22.0}, "ground_state": {"method": "r²SCAN", "program": "dft", "energy_above_hull_meV_per_atom": 75, "magnetic_order": "none"}, "notes_on_the_results": {"notes": ["The plasma frequency is 3.29 eV in the ab plane and 3.53 along c, with a root mean square of 3.37. On their own k-mesh, these sums have 0.64 states per eV and atom at the Fermi level.", "The resistivity times λ is 22.0 × 10⁻¹⁶ Ω m² in the ab plane and 14.6 along c, with a harmonic mean of 18.8."]}, "run_times": {"this_property": ["r²SCAN single point with band energies, 2 runs (6 atoms, 7×7×7 k-mesh): 17 s (bands at 65 k-points) and 26 s (bands at 189 k-points) on 4 vCPUs (AMD EPYC).", "r²SCAN single point with band energies (6 atoms, 7×7×7 k-mesh, bands at 320 k-points): 14 s on 16 vCPUs (AMD EPYC).", "BoltzTraP2, band interpolation and Boltzmann transport, 2 runs (6 atoms, 4 bands): 4 s (65 irreducible k-points) and 4 s (189 irreducible k-points) on 4 vCPUs (AMD EPYC).", "Together these used 7.1 vCPU-minutes."]}}